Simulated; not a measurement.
{"material": "amorphous SiO₂/largely crystalline HfO₂ with an oxide layer of 50% Bi and 50% La", "family": "dipole layers between amorphous silica and largely crystalline hafnia", "design": {"dopant": "La", "codopant": "Bi", "share": 50}, "added_cations_1e14_per_cm2": {"Bi": 3.63, "La": 3.63}, "method": "Learned potentials made this structure. NEP89 quenched the two films, and PET-MAD relaxed them, and then, with every mass set to 25 u, melted the middle of the stack at 5000 K, held it at 3200 K for 4.5 ps, cooled it to 1400 K in 9 ps and then to 100 K, and relaxed it. r²SCAN at 500 eV (PAW, Γ point, dipole correction) then relaxed it for up to 12 steps, towards 0.12 eV/Å. Atoms tagged 0 stayed where the potentials put them, and those tagged 2 moved as one body. The undoped stacks' and crystalline oxides' values were calculated beforehand in the DFT code, with the same PAW files. A threshold shift is the vacuum step of a blank, which is the same stack with a layer of HfO₂, less this stack's.", "check_against_measurements": "This method missed its check: for six elements, differences between mean shifts were 0.32 V off, where 0.25 was allowed and predicting no change gives 0.44. That supports a large change's direction, and not its size. The other quantities are unchecked. No measured shift was compared for Bi.", "limits": "There is no silicon channel, gate metal or fixed charge, and the layer was put at the interface by hand. The potentials have no explicit long-range electrostatics. PET-MAD's energies favour large dipoles more than r²SCAN's do, so it probably exaggerates differences between layers. The slab's free faces can set its gap. The melt's height is fixed by an assumed volume for each oxide, which the added thickness mostly repeats.", "note": "This is one small glass. Its step scatters from glass to glass by 0.6 to 1.2 V, depending on the layer, so only the mean of many is a prediction. A state's shares are as the DFT code divides it among the atoms, and another division would give other shares.", "zero_of_the_shifts": "The blank only adds HfO₂ to HfO₂, which should shift nothing, yet its vacuum step lies 0.26 ± 0.05 V from that of the stack with no layer, for an unknown cause. So the zero of these shifts is unsure by about that much, and those from the blank were mostly more negative than the measured ones.", "threshold_shift_of_all_cells_V": {"mean": -0.727, "standard_error": 0.077, "cells": 128, "mean_from_the_stack_with_no_layer": -0.463}, "r2SCAN": {"vacuum_step_hafnia_less_silica_eV": -1.314, "slab_gap_eV": 3.835, "highest_filled_state_shares": {"Si": 0.01, "O": 0.82, "Hf": 0.02, "Bi": 0.14, "La": 0.01}, "lowest_empty_state_shares": {"Si": 0.02, "O": 0.45, "Hf": 0.03, "Bi": 0.42, "La": 0.08}, "threshold_shift_V": -0.313, "largest_force_left_eV_per_angstrom": 0.088, "dopants": {"Bi": {"effective_coordination_number": 4.02, "oxygen_bond_angstrom": 2.224, "share_of_its_oxygens_on_Si": 0.5, "share_of_its_oxygens_on_Hf": 0.5}, "La": {"effective_coordination_number": 5.86, "oxygen_bond_angstrom": 2.454, "share_of_its_oxygens_on_Si": 0.52, "share_of_its_oxygens_on_Hf": 0.48}}, "Si_O_Si_bridges": 41, "oxygens_on_one_Si": 14, "O_O_bonds": 0}, "structure_from_the_learned_potentials": {"cell_angstrom": [10.5, 10.5, 30.0], "elements": "Si Si O O Si O O Si O Si Si Si O O O O Si Si O O O O Si O O O O O Si O Si O O O O O Si O Si O Si O O O O O O O O O Si O Si Si Si Si O Si O O O O O Si Si O O O O O O Si O O O O O O Hf O O O O O Hf O O Hf O Hf O O Hf O O O Hf Hf O Hf Hf O O Hf O O O O Hf Hf O Hf Hf Hf O O O O Hf O O O O O O O Hf O Hf Hf O O Hf O O O O Hf Hf Hf O Hf O O O O Bi O O La O O Bi O La O O La Bi Bi La O O O", "tags": "10011110111001011101001010100101101010011100011111101000111000010011101011221221211222222111112112122221121222212121111222111111212221212121112211111111111111111111", "positions_angstrom": [[6.482, 6.071, 11.621], [10.06, 7.42, 6.564], [2.42, 7.739, 7.702], [3.676, 8.082, 10.041], [9.893, 9.863, 14.611], [0.793, 3.49, 9.788], [6.587, 4.775, 10.666], [6.4, 3.985, 7.11], [5.46, 9.907, 10.419], [3.678, 2.484, 11.284], [1.612, 3.294, 13.485], [7.18, 6.887, 6.257], [9.618, 8.591, 7.616], [2.925, 3.112, 12.556], [2.889, 2.609, 8.626], [9.883, 8.003, 11.398], [10.399, 3.862, 11.083], [7.921, 4.634, 9.778], [6.654, 5.325, 6.168], [10.493, 5.438, 11.547], [2.307, 5.9, 5.906], [6.117, 7.909, 5.527], [8.925, 6.639, 17.27], [0.992, 3.598, 7.1], [4.073, 3.777, 10.323], [8.722, 7.001, 5.698], [0.967, 9.885, 10.598], [6.251, 1.048, 8.674], [8.091, 9.01, 7.98], [0.016, 9.9, 19.326], [3.432, 8.661, 8.552], [2.707, 1.278, 10.694], [4.996, 1.829, 11.97], [0.709, 1.144, 8.548], [8.886, 3.572, 10.545], [4.889, 4.062, 7.68], [9.315, 6.526, 11.28], [2.571, 5.163, 8.381], [4.986, 8.916, 6.152], [4.684, 8.537, 12.493], [1.804, 0.368, 9.629], [10.3, 10.089, 13.016], [0.806, 8.001, 5.66], [0.138, 6.085, 7.325], [6.625, 2.439, 6.529], [6.647, 0.646, 13.892], [7.303, 1.072, 11.249], [8.015, 6.292, 12.306], [0.333, 3.097, 12.446], [8.7, 6.085, 9.827], [4.988, 8.475, 10.953], [2.778, 10.134, 8.545], [0.519, 9.051, 11.942], [1.266, 2.675, 8.435], [3.678, 4.028, 8.746], [6.469, 0.862, 7.049], [6.13, 7.342, 10.693], [6.508, 1.681, 12.568], [7.053, 3.044, 13.274], [7.447, 4.266, 8.309], [7.717, 10.283, 6.993], [4.834, 8.659, 7.758], [3.55, 8.438, 5.465], [6.776, 0.202, 9.975], [1.484, 5.181, 7.155], [7.299, 7.582, 7.743], [4.135, 8.986, 14.931], [7.895, 9.621, 9.473], [9.401, 0.744, 15.392], [5.354, 0.035, 6.124], [8.863, 5.775, 15.884], [2.321, 7.546, 6.087], [2.473, 9.218, 18.605], [4.373, 5.493, 18.465], [3.457, 4.302, 24.484], [5.902, 7.796, 24.531], [9.924, 7.601, 20.399], [6.222, 6.044, 22.719], [7.339, 0.797, 22.999], [4.715, 4.317, 20.589], [3.501, 6.041, 22.523], [6.837, 6.037, 19.305], [2.207, 7.866, 20.882], [8.756, 9.544, 22.522], [7.34, 4.296, 23.005], [8.71, 7.797, 24.48], [3.456, 0.797, 24.474], [2.09, 7.794, 23.001], [5.897, 0.792, 24.524], [6.563, 0.847, 18.813], [7.468, 4.196, 20.856], [2.933, 0.287, 16.421], [8.904, 9.457, 20.414], [1.795, 6.116, 19.06], [8.704, 0.799, 24.476], [7.682, 9.566, 18.86], [3.462, 5.96, 20.305], [10.004, 6.044, 24.108], [10.0, 4.431, 20.578], [2.091, 4.296, 23.005], [4.755, 9.542, 24.103], [6.221, 2.547, 22.717], [0.976, 9.545, 22.721], [3.448, 2.641, 20.331], [10.24, 2.422, 18.959], [5.901, 4.292, 24.535], [4.652, 7.622, 20.217], [8.749, 2.55, 22.523], [4.753, 6.043, 24.111], [2.087, 0.796, 23.004], [3.5, 2.552, 22.524], [8.594, 5.97, 20.401], [7.342, 7.794, 23.005], [0.83, 4.25, 18.947], [0.972, 6.044, 22.714], [7.898, 0.841, 20.745], [1.826, 4.8, 14.07], [7.507, 7.891, 20.871], [8.854, 2.728, 20.366], [8.708, 4.302, 24.481], [3.504, 9.542, 22.518], [0.97, 2.545, 22.714], [2.657, 0.774, 20.807], [5.304, 10.047, 19.736], [2.186, 4.257, 20.828], [2.298, 2.793, 18.679], [3.373, 8.777, 16.735], [1.564, 2.172, 14.648], [10.003, 9.544, 24.11], [6.055, 4.173, 19.014], [0.652, 7.792, 24.531], [0.646, 0.796, 24.532], [4.752, 2.545, 24.11], [5.055, 2.21, 19.171], [0.651, 4.292, 24.531], [5.156, 8.539, 17.449], [3.46, 7.795, 24.473], [3.544, 9.437, 20.41], [10.002, 2.545, 24.108], [0.883, 7.938, 19.105], [8.753, 8.754, 14.78], [6.304, 7.996, 19.036], [6.226, 9.543, 22.711], [8.75, 6.047, 22.522], [6.64, 0.53, 16.804], [6.01, 4.079, 16.892], [3.992, 4.929, 16.512], [0.875, 9.66, 15.349], [7.553, 2.656, 18.789], [1.029, 0.931, 17.668], [0.941, 4.55, 16.955], [5.516, 5.789, 12.85], [7.616, 1.842, 15.442], [5.196, 6.305, 15.379], [6.54, 8.913, 15.455], [7.56, 7.495, 17.32], [9.28, 5.593, 18.496], [6.964, 5.061, 14.653], [2.503, 0.205, 14.31], [0.694, 6.025, 15.522], [3.503, 7.015, 13.596], [2.624, 6.982, 16.204], [10.301, 7.571, 17.379], [1.711, 8.329, 12.727]]}, "structure_after_r2SCAN": {"cell_angstrom": [10.5, 10.5, 30.0], "elements": "Si Si O O Si O O Si O Si Si Si O O O O Si Si O O O O Si O O O O O Si O Si O O O O O Si O Si O Si O O O O O O O O O Si O Si Si Si Si O Si O O O O O Si Si O O O O O O Si O O O O O O Hf O O O O O Hf O O Hf O Hf O O Hf O O O Hf Hf O Hf Hf O O Hf O O O O Hf Hf O Hf Hf Hf O O O O Hf O O O O O O O Hf O Hf Hf O O Hf O O O O Hf Hf Hf O Hf O O O O Bi O O La O O Bi O La O O La Bi Bi La O O O", "tags": "10011110111001011101001010100101101010011100011111101000111000010011101011221221211222222111112112122221121222212121111222111111212221212121112211111111111111111111", "positions_angstrom": [[6.46, 6.065, 11.633], [10.06, 7.42, 6.564], [2.42, 7.739, 7.702], [3.647, 8.079, 10.06], [9.351, 9.633, 14.418], [0.75, 3.521, 9.733], [6.518, 4.745, 10.689], [6.4, 3.985, 7.11], [5.436, 9.873, 10.421], [3.544, 2.493, 11.254], [1.397, 3.18, 13.369], [7.18, 6.887, 6.257], [9.618, 8.591, 7.616], [2.798, 3.171, 12.516], [2.889, 2.609, 8.626], [9.713, 7.977, 11.103], [10.305, 3.813, 11.001], [7.84, 4.582, 9.791], [6.654, 5.325, 6.168], [10.425, 5.392, 11.477], [2.307, 5.9, 5.906], [6.117, 7.909, 5.527], [8.0, 6.189, 16.848], [0.992, 3.598, 7.1], [3.994, 3.814, 10.34], [8.722, 7.001, 5.698], [0.819, 9.915, 10.537], [6.251, 1.048, 8.674], [8.091, 9.01, 7.98], [-0.99, 9.426, 18.955], [3.432, 8.661, 8.552], [2.561, 1.296, 10.686], [4.833, 1.759, 11.866], [0.709, 1.144, 8.548], [8.8, 3.492, 10.502], [4.889, 4.062, 7.68], [9.233, 6.474, 11.173], [2.571, 5.163, 8.381], [4.986, 8.916, 6.152], [4.66, 8.46, 12.534], [1.744, 0.346, 9.605], [9.875, 9.972, 12.86], [0.806, 8.001, 5.66], [0.138, 6.085, 7.325], [6.625, 2.439, 6.529], [6.298, 0.441, 13.752], [7.216, 1.063, 11.242], [7.991, 6.279, 12.229], [0.192, 2.932, 12.287], [8.643, 5.998, 9.741], [4.974, 8.45, 10.983], [2.778, 10.134, 8.545], [0.22, 9.044, 11.777], [1.266, 2.675, 8.435], [3.678, 4.028, 8.746], [6.469, 0.862, 7.049], [6.092, 7.315, 10.672], [6.304, 1.556, 12.521], [6.772, 2.863, 13.348], [7.447, 4.266, 8.309], [7.717, 10.283, 6.993], [4.834, 8.659, 7.758], [3.55, 8.438, 5.465], [6.744, 0.179, 9.967], [1.484, 5.181, 7.155], [7.299, 7.582, 7.743], [3.267, 8.575, 14.588], [7.879, 9.618, 9.47], [8.978, 0.498, 15.313], [5.354, 0.035, 6.124], [8.06, 5.334, 15.47], [2.321, 7.546, 6.087], [1.488, 8.77, 18.217], [3.402, 5.132, 18.113], [2.387, 3.824, 24.062], [4.832, 7.318, 24.11], [8.898, 7.12, 19.954], [5.152, 5.566, 22.298], [6.269, 0.318, 22.578], [3.66, 3.849, 20.209], [2.431, 5.563, 22.102], [5.88, 5.538, 18.863], [1.17, 7.409, 20.472], [7.686, 9.066, 22.101], [6.269, 3.817, 22.584], [7.64, 7.319, 24.059], [2.386, 0.319, 24.053], [1.02, 7.315, 22.58], [4.827, 0.314, 24.103], [5.556, 0.358, 18.453], [6.437, 3.706, 20.446], [2.295, -0.068, 16.229], [7.872, 8.956, 19.995], [0.764, 5.65, 18.686], [7.634, 0.32, 24.054], [6.662, 9.025, 18.446], [2.425, 5.505, 19.902], [8.934, 5.566, 23.687], [8.967, 3.95, 20.147], [1.02, 3.818, 22.584], [3.685, 9.064, 23.682], [5.151, 2.068, 22.296], [-0.094, 9.067, 22.3], [2.405, 2.193, 19.93], [9.231, 1.978, 18.486], [4.831, 3.813, 24.114], [3.633, 7.167, 19.828], [7.679, 2.072, 22.102], [3.683, 5.565, 23.69], [1.017, 0.318, 22.582], [2.43, 2.074, 22.103], [7.586, 5.492, 19.985], [6.272, 7.316, 22.583], [-0.224, 3.832, 18.471], [-0.099, 5.566, 22.293], [6.855, 0.358, 20.298], [1.407, 4.706, 13.921], [6.473, 7.394, 20.465], [7.84, 2.255, 19.928], [7.638, 3.824, 24.06], [2.433, 9.064, 22.097], [-0.1, 2.067, 22.292], [1.593, 0.316, 20.354], [4.28, 9.572, 19.342], [1.132, 3.786, 20.432], [1.324, 2.442, 18.235], [2.487, 8.355, 16.391], [1.372, 2.069, 14.517], [8.933, 9.066, 23.689], [5.003, 3.697, 18.641], [-0.418, 7.314, 24.11], [-0.424, 0.318, 24.111], [3.682, 2.067, 23.688], [4.057, 1.724, 18.842], [-0.419, 3.814, 24.11], [4.292, 8.142, 17.01], [2.39, 7.317, 24.052], [2.537, 8.972, 20.012], [8.931, 2.067, 23.686], [-0.107, 7.492, 18.697], [8.115, 8.634, 14.483], [5.28, 7.467, 18.603], [5.156, 9.065, 22.29], [7.68, 5.568, 22.101], [5.867, 0.136, 16.45], [4.931, 3.574, 16.584], [2.754, 4.454, 16.215], [0.299, 9.279, 15.157], [6.551, 2.189, 18.368], [0.207, 0.46, 17.382], [-0.028, 4.248, 16.492], [5.408, 5.852, 12.805], [7.122, 1.551, 15.464], [3.959, 5.738, 15.002], [5.794, 8.694, 14.936], [6.572, 6.935, 16.8], [8.323, 5.141, 18.076], [5.971, 4.657, 14.754], [1.981, -0.064, 14.126], [-0.179, 5.815, 15.091], [3.041, 6.705, 13.105], [1.603, 6.59, 16.084], [9.331, 7.161, 16.951], [1.375, 8.288, 12.575]]}, "run_times": ["melt and quench of 2 cells with the learned potential PET-MAD, 64 runs (164 atoms): 2,328 to 7,603 s each on 4 vCPUs (AMD EPYC, Intel Xeon).", "r²SCAN relaxation, 128 runs (164 atoms): 131 to 1,027 s each on 16 vCPUs (AMD EPYC, Intel Xeon).", "HSE06 single point, 4 runs (164 atoms): 417 to 1,067 s each on 16 vCPUs (AMD EPYC, Intel Xeon)."]}